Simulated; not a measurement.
{"property": "capture of carriers at a defect's level", "host": "α-Al₂O₃", "formula": "Al2O3", "space_group": "R-3c", "defect": "C on a site of Al next to an interstitial H", "symbol": "C_Al–H_i", "level": "(-1/-2)", "series": ["Capture at the levels of C_Al–H_i in α-Al₂O₃", "Capture at the (-1/-2) level of C_Al in α-Al₂O₃, alone and with a neighbouring defect", "Capture at the (-1/-2) level of H_i in α-Al₂O₃, alone and with a neighbouring defect"], "method": "Every value is calculated by DFT, and not measured, in our plane-wave PAW DFT code. Each is under its method's name: the screened hybrid HSE06; DD-r²SCAN, which is r²SCAN with a share of 1/ε∞ = 0.322 of unscreened exact exchange; the middle-range hybrid HISS; or plain r²SCAN, whose gap is too narrow. The cell has 190 sites, on r²SCAN's lattice, with one mean-value k-point and smooth cutoffs centred on 510 eV (HSE06 and HISS) and 540 eV (DD-r²SCAN and r²SCAN). Each charge's start came from a search of many sites, shapes and spins in r²SCAN and HSE06, on an earlier build. HSE06 relaxed those starts. To find two states that a downhill path joins, one charge's structure is then given the other charge and relaxed. Each method relaxed both states at those spins, and followed each along the line through the minima, with closed shells kept unpolarised. Lower electronic states were searched for at both minima's structures, and not at the other points. The points take a looser SCF tolerance than the default, which moved a test's energy by under 0.2 meV. Where the carrier leaves its orbital on the defect, the difference of the two curves is extended as a straight line. Levels have Kumagai and Oba's correction (Phys. Rev. B 89, 195205), and count from that method's own band edges. The ions beyond the cell are added, as a second vibration that a point charge displaces, to the relaxation energies, Huang–Rhys factors, light, barriers and cross-sections. Cross-sections follow Alkauskas, Yan and Van de Walle (Phys. Rev. B 90, 075202), on each method's anharmonic curves. All take HSE06's electron–phonon coupling with the bands within 26 meV of the edge, uncorrected for the cell's charge, and a point charge's Sommerfeld factor at HSE06's harmonic mean mass. That analysis is by our own code. There is no spin–orbit coupling, dispersion term, vibrational entropy or narrowing of the gap by vibrations.", "lab_check": {"result": "This kind missed most of the marks that were set before it was compared with measurements. Only its levels passed. The figures are HSE06's, mostly for Si, Ge and GaN, and no gate oxide or silicon nitride was checked.", "levels": "Passed in HSE06 and DD-r²SCAN, and missed in the other two. 55 of 57 were found, and missed by 0.13 eV on average (10% of the gap), and by up to 0.67. DD-r²SCAN's missed by 0.13, HISS's by 0.18 and r²SCAN's by 0.28. Differences within a host missed by 0.14 eV, which is 90% of their mean size, though those over 0.2 eV had the right sign in 93% of pairs. The only three in oxides (Ga₂O₃ and ZnO) were all about 0.4 eV too shallow (34 to 71% of their depth). HSE06's gaps of GaN and AlN are 8% too narrow, and the other hybrids' 5 to 16% too wide. Oxides' gaps may be further off.", "relaxation_energies": "Missed. 20 were too large by 0.17 eV on average (53% of the measured mean), as an offset and not a factor, and the other hybrids' were larger still. In GaN about 0.07 eV of that comes from how the measured ones are defined. Changes within a host were good to 28%, and those over 0.1 eV had the right sign in 96% of pairs. Ten phonon energies were 37% too low, largely as they leave out the ions beyond the cell.", "light": "Missed. All 16 energies were too low, by 0.45 eV on average (17%; DD-r²SCAN's missed by 12% and HISS's by 11%) and by up to 1.3 in ZnO, though changes over 0.2 eV within a host all had the right sign. Ten widths in GaN were within 11% on average, but their order was unreliable.", "cross_sections": "Missed badly. 30 of 44 got a value. The 16 that release under three times their relaxation energy were off by a median factor of 10, and by up to 10⁵. The other 14 were off by a median factor of about 6,000, and by up to 10¹⁰ or more, nearly all too low, as were all 7 at attractive centres.", "barriers": "Missed. The cross-sections' own had a value for only 11, which missed by 0.02 eV on average, or as much as their size. Of the 16 classical barriers on the curves, 8 were under 0.1 eV, and the rest were 0.12 to 2.3 eV. So a high barrier or a small cross-section here doesn't show that the real capture is slow."}, "known_error": "A random sample, of 69 levels of 25 defects, was repeated in HSE06 in a cell about twice as large, at one k-point. In gaps over 2 eV the levels moved by 0.3% of the gap on average, the relaxation energies by 1.5% of their mean and the barriers by 5% of theirs. In narrower gaps those were 1.3%, 7% and 27%, the last mostly in a few cases. Cross-sections typically moved under twofold, but at worst by over 10⁵ (in Ge). By the later, fuller set of those repeats, about one in nine distances between the minima, and one in seven Huang–Rhys factors, moved by 10% or more. Searching 26 crossings in all coordinates changed their barriers by about 20% of their mean, and lowered 5 by over 0.1 eV. In a small cell, VASP's HSE06 repeated 172 sums of the two relaxation energies to 0.3% of their mean in the wider gaps, and to 0.5% in the narrower. In one more it ended in another electronic state, and was 55% higher. A barrier that rests on an extended curve is rough. Searching 61 defects again, with three times the random moves, found a lower state at 7 of their 183 stable charges (4%).", "definitions": "Q is the mass-weighted distance along the straight line from the higher charge's minimum (x = 0) to the lower's (x = 1). A charge's relaxation energy is its energy at the other's structure above its own minimum. Its phonon energy is from the cell's curvature along Q about that minimum, and its Huang–Rhys factor counts the phonons in its relaxation. A barrier on the curves is the least classical energy at which the two states meet, with the carrier at its band's edge. Tunnelling or a crossing off the line can make a real activation energy far lower, and a repulsive centre's field adds to it. Marcus's is (released − λ)²/4λ, for the mean relaxation energy λ, where the two are within twofold. A capture is inverted if it releases more than the final charge's relaxation energy. Light's energies are vertical ones, between the level and that band's edge. They're given where they lie in the gap and both charges keep the carrier on the defect, and don't show that it glows. A width is at half height, for a Gaussian. It takes one vibration along the line for all those in the cell, and so is narrower than they would give wherever soft and stiff ones both take part. A cross-section is for direct capture by many phonons alone, into one final structure, and is the coefficient over √(3kT/m), with the density-of-states mass. It leaves out capture through excited or hydrogen-like states, other vibrations, Auger capture and light, so a real one can be far larger. The carrier is taken to be in its band, though many oxides trap holes by themselves. A host's atom between the sites, with an empty site beside it, has sometimes just swung aside by about 1 Å, with its bonds whole. A small v is a vacancy.", "notes_with_values_in_HSE06_unless_they_name_another_method": ["Some of these results are doubtful; see the notes after them."], "band_gap_eV": {"HSE06": 8.11, "DD-r²SCAN": 10.15, "HISS": 9.45, "r²SCAN": 7.15}, "level_above_valence_band_eV": {"HSE06": 5.63, "DD-r²SCAN": 6.82, "HISS": 6.36, "r²SCAN": 4.89}, "distance_between_the_minima_u½Å": {"HSE06": 4.56, "DD-r²SCAN": 4.77, "HISS": 4.76, "r²SCAN": 4.49}, "longest_move_of_an_atom_Å": {"HSE06": 0.77, "DD-r²SCAN": 0.82, "HISS": 0.81, "r²SCAN": 0.75}, "part_of_each_relaxation_energy_from_ions_beyond_the_cell_eV": 0.39, "states": [{"charge": -1, "net_spin_μB": 1, "structure_in_HSE06": "One C lies 0.83 Å from a 6-fold site of Al, with 1 H at 1.05 Å and 2 O at 1.39 to 1.41 Å. One H lies on a 6-fold site of Al, with 1 C at 1.05 Å and 6 O at 1.96 to 2.27 Å. Those two atoms are 1.05 Å apart.", "relaxation_energy_eV": {"HSE06": 3.67, "DD-r²SCAN": 3.98, "HISS": 3.97, "r²SCAN": 3.54}, "phonon_energy_meV": {"HSE06": 48, "DD-r²SCAN": 49, "HISS": 49, "r²SCAN": 49}, "Huang_Rhys_factor": {"HSE06": 72.0, "DD-r²SCAN": 77.0, "HISS": 77.0, "r²SCAN": 69.0}}, {"charge": -2, "net_spin_μB": 0, "structure_in_HSE06": "One C lies between the sites, with 1 H at 1.06 Å, 2 O at 1.49 to 1.52 Å and 1 Al at 2.01 Å. One H lies between the sites, with 1 C at 1.06 Å and 5 O at 1.88 to 2.17 Å. Those two atoms are 1.06 Å apart. Of the host's other atoms, these have drawn apart: O–Al from 1.97 to 2.63 Å, O–Al from 1.97 to 2.61 Å and Al–O from 1.97 to 2.62 Å.", "relaxation_energy_eV": {"HSE06": 2.75, "DD-r²SCAN": 2.91, "HISS": 2.9, "r²SCAN": 2.66}, "phonon_energy_meV": {"HSE06": 61, "DD-r²SCAN": 62, "HISS": 62, "r²SCAN": 59}, "Huang_Rhys_factor": {"HSE06": 42.0, "DD-r²SCAN": 44.0, "HISS": 44.0, "r²SCAN": 42.0}}], "electron_capture": {"reaction": "C_Al–H_i(-1) + e⁻ → C_Al–H_i(-2)", "centre": "repulsive", "energy_released_eV": {"HSE06": 2.48, "DD-r²SCAN": 3.33, "HISS": 3.09, "r²SCAN": 2.26}, "barrier_on_the_curves_eV": {"HSE06": 0.02, "DD-r²SCAN": 0.05, "HISS": 0.01, "r²SCAN": 0.04}, "Marcus's_barrier_eV": {"HSE06": 0.04, "DD-r²SCAN": 0.0, "HISS": 0.01, "r²SCAN": 0.06}, "emitted_light_eV": {"DD-r²SCAN": 0.42, "HISS": 0.19}, "absorbed_light_that_frees_the_carrier_eV": {"HSE06": 6.15, "DD-r²SCAN": 7.31, "HISS": 7.06, "r²SCAN": 5.81}, "direct_multiphonon_cross_section_at_300_K_cm²": {"HSE06": 2.6e-16, "DD-r²SCAN": 1.3e-16, "HISS": 3.1e-16, "r²SCAN": 1.4e-16}, "its_range_among_the_hybrids_in_decades": 0.4, "in_HSE06": {"coupling_eV_per_u½Å": 0.038, "coupling_taken_at": "C_Al–H_i(-2)", "Sommerfeld_factor_at_300_K": 0.011, "coefficient_at_300_K_cm³_per_s": 4.9e-09, "cross_section_cm²": {"150 K": 7.2e-17, "450 K": 4.3e-16}, "its_activation_energy_near_300_K_eV": 0.04}}, "hole_capture": {"reaction": "C_Al–H_i(-2) + h⁺ → C_Al–H_i(-1)", "centre": "attractive", "energy_released_eV": {"HSE06": 5.63, "DD-r²SCAN": 6.82, "HISS": 6.36, "r²SCAN": 4.89}, "barrier_rests_on_an_extended_curve_in": "HSE06, DD-r²SCAN, HISS and r²SCAN", "barrier_on_the_curves_eV": {"HSE06": "0.7 to 1.1, by where the extension begins", "r²SCAN": "0.3 to 0.6, by where the extension begins"}, "Marcus's_barrier_eV": {"HSE06": 0.46, "DD-r²SCAN": 0.83, "HISS": 0.62, "r²SCAN": 0.26}, "emitted_light_eV": {"HSE06": 1.96, "DD-r²SCAN": 2.84, "HISS": 2.39, "r²SCAN": 1.34}, "its_width_at_0_K_eV": {"HSE06": 0.76, "DD-r²SCAN": 0.79, "HISS": 0.8, "r²SCAN": 0.69}, "absorbed_light_that_frees_the_carrier_eV": {"DD-r²SCAN": 9.73, "HISS": 9.26}, "doubts_on_the_cross_section": "An attractive centre often captures much faster through its hydrogen-like states.", "direct_multiphonon_cross_section_at_300_K_cm²": {"DD-r²SCAN": 9.7e-22, "HISS": 3.5e-19}, "its_range_among_the_hybrids_in_decades": 2.6, "in_HSE06": {"coupling_eV_per_u½Å": 0.051, "coupling_taken_at": "C_Al–H_i(-1)", "Sommerfeld_factor_at_300_K": 31.0}}, "agreement_between_methods": {"the_level_lies": {"in the gap's upper half": "HSE06, DD-r²SCAN, HISS and r²SCAN"}, "the_lower_barrier_on_the_curves_is": {"the electron's": "DD-r²SCAN and HISS"}, "the_electron's_capture_is": {"not inverted": "HSE06 and r²SCAN", "inverted": "DD-r²SCAN and HISS"}, "the_hole's_capture_is": {"inverted": "HSE06, DD-r²SCAN, HISS and r²SCAN"}, "range_of_λ_among_the_hybrids_as_percent_of_its_mean": 7}, "atoms_in_HSE06": {"orbital_that_takes_the_carrier": "By Löwdin's projections at x = 0.43 and one k-point, which can make like atoms differ, it has 64% on C1 (mostly p), 8% on O1 (mostly p), 5% on O2 (mostly p) and 5% on Al2 (mostly p), and 1% on the half of the atoms that is furthest from the defect.", "bonds_and_near_distances_that_change_most_Å_from_-1_to_-2": ["Al2–C1 3.094 → 2.005", "O9–Al2 1.974 → 2.631", "Al2–O7 1.977 → 2.623", "O8–Al2 1.967 → 2.606", "O2–C1 1.412 → 1.524", "O1–C1 1.391 → 1.493"], "columns": "atom | place at x = 0, in Å from the defect's middle | move to x = 1, in Å | moments at x = 0 and 1, in μB | Bader charges likewise", "nearest_atoms": ["C1 | -0.16 0.23 0.44 | 0.01 -0.03 0.32 | 0.59 0.00 | 0.98 0.20", "H1 | 0.16 -0.23 -0.44 | 0.04 -0.07 0.34 | 0.03 0.00 | 0.15 0.11", "O1 | -1.53 0.09 0.58 | -0.09 -0.01 -0.01 | 0.10 0.00 | -1.47 -1.45", "O2 | 0.55 1.44 0.60 | 0.03 0.08 -0.01 | 0.09 0.00 | -1.49 -1.46", "O3 | 1.58 -0.04 -1.78 | -0.01 0.02 0.03 | 0.00 0.00 | -1.70 -1.71", "O4 | -0.76 -1.35 -1.79 | 0.02 0.00 0.03 | 0.00 0.00 | -1.70 -1.70", "O5 | 1.15 -1.67 0.56 | 0.04 -0.09 0.00 | 0.06 0.00 | -1.68 -1.70", "O6 | -0.74 1.36 -1.79 | -0.01 -0.02 0.02 | 0.01 0.00 | -1.70 -1.70", "Al1 | 0.03 -0.01 -2.82 | 0.00 0.00 0.03 | 0.00 0.00 | 2.59 2.59", "Al2 | 0.04 -0.02 3.52 | -0.01 0.01 -0.77 | 0.01 0.00 | 2.59 2.55", "O7 | -1.43 -0.03 4.85 | -0.06 -0.01 0.04 | 0.00 0.00 | -1.73 -1.71", "O8 | 0.76 1.24 4.85 | 0.02 0.05 0.03 | 0.00 0.00 | -1.73 -1.71", "O9 | 0.76 -1.29 4.85 | 0.03 -0.05 0.04 | 0.00 0.00 | -1.73 -1.71"]}, "curves_in_HSE06": {"columns": "x | Q in u½Å | the cell's energy in eV above its own minimum, of C_Al–H_i(-1) | of C_Al–H_i(-2). Brackets mark a point that the curve leaves out, as one charge's electrons are changing their state there or before it, and a dash one that wasn't obtained.", "points": ["-0.57 | -2.61 | 2.625 | (6.244)", "-0.44 | -1.99 | 1.426 | 4.859", "-0.30 | -1.38 | 0.628 | 3.815", "-0.17 | -0.76 | 0.179 | 3.050", "0.00 | 0.00 | 0.000 | 2.354", "0.14 | 0.65 | 0.107 | 1.907", "0.29 | 1.30 | 0.387 | 1.525", "0.43 | 1.95 | 0.792 | 1.162", "0.57 | 2.60 | 1.284 | 0.797", "0.71 | 3.26 | 1.848 | 0.437", "0.86 | 3.91 | 2.496 | 0.136", "1.00 | 4.56 | 3.274 | 0.000", "1.15 | 5.26 | (4.313) | 0.254", "1.23 | 5.60 | (4.914) | 0.636", "1.32 | 6.01 | – | 1.451", "1.40 | 6.39 | – | 2.663"]}, "host_crystal": {"primitive_cell_Å": ["-4.7596 0.0000 0.0000", "2.3798 -4.1219 0.0000", "-2.3798 1.3740 4.3321"], "supercell_matrix": [[-2, -3, -1], [0, 2, -1], [3, 0, -1]], "nearest_image_Å": 12.7, "means_over_directions_in_r²SCAN": {"optical_permittivity": 3.1, "static_permittivity": 10.1, "mean_longitudinal_optical_phonon_meV": 108}, "masses_of_one_band_and_valley_in_HSE06": {"electron": {"density_of_states": 0.38, "harmonic_mean": 0.38}, "hole": {"density_of_states": 2.1, "harmonic_mean": 0.9}}}, "notes_on_the_results": {"notes_with_values_in_HSE06_unless_they_name_another_method": ["C_Al–H_i(-1) is never the lowest charge (a negative U), by at least 0.02 eV: 0 and -2 are equal at 5.65 eV from the valence band's edge.", "In C_Al–H_i(-2), C has left its site.", "In HSE06 and r²SCAN the range of the hole's barrier includes an extension from a point at which two orbitals seem to mix, which tends to be too high.", "In HSE06, DD-r²SCAN, HISS and r²SCAN an atom moves by over 0.6 Å, so one straight vibration describes the change only roughly."]}, "run_times": ["HSE06 relaxation and search for lower electronic states in our DFT code, 3 runs (191 atoms): 19 to 27 s each on one H100.", "HSE06 in our DFT code: both charges' relaxations, the points of both curves, and the searches for lower electronic states (191 atoms): 159 s on one H100.", "HSE06 relaxation of the perfect supercell, and band edges in the primitive cell, in our DFT code (190 atoms): 22 s on one H200.", "HSE06 electron–phonon couplings with the band edges in our DFT code (191 atoms): 107 s on one H100.", "DD-r²SCAN in our DFT code: both charges' relaxations, the points of both curves, and the searches for lower electronic states (191 atoms): 215 s on one H100.", "DD-r²SCAN relaxation of the perfect supercell, and band edges in the primitive cell, in our DFT code (190 atoms): 14 s on one H200.", "HISS in our DFT code: both charges' relaxations, the points of both curves, and the searches for lower electronic states (191 atoms): 235 s on one H100.", "HISS relaxation of the perfect supercell, and band edges in the primitive cell, in our DFT code (190 atoms): 28 s on one H200.", "r²SCAN in our DFT code: both charges' relaxations, the points of both curves, and the searches for lower electronic states (191 atoms): 815 s on 32 vCPUs (Intel Xeon 6975P-C).", "r²SCAN relaxation of the perfect supercell, and band edges in the primitive cell, in our DFT code (190 atoms): 12 s on 32 vCPUs (AMD EPYC)."]}